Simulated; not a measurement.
{"formula": "RbCrF6", "space_group": "R-3", "property": "magnetic ordering temperature, exchange couplings and magnons", "method": {"name": "r²SCAN+U (U = 1 eV on Cr) fit to collinear orders' energies, with a classical Monte Carlo", "program": "The DFT code and UppASD 6.0.2", "known_error": "On oxides and fluorides with a U it was mostly too low, and came within a quarter of the measured ordering temperature for 7 of 9 in our first test but only 1 of 11 in a second, where it gave 0.1 to 2 times the measured one, and it was far too high for a ferromagnetic iodide."}, "notes": ["These values belong to the calculated collinear order, which may well not be the real one, and another order would have others.", "The couplings are from the energies of collinear orders, with the relaxed crystal held. 16 runs were made, in cells of up to 32 atoms. The k-meshes have 40 to 100 points.", "The Curie–Weiss temperature is much rougher than an ordering temperature, and can have the wrong sign where couplings compete.", "A coupling's neighbours are the number of such pairs that an atom of its first site has, on average.", "With the same couplings, quantum spins S would have mean-field and Curie–Weiss temperatures (S + 1)/S times as large as these classical ones.", "With a U the couplings and magnons may still be too strong. Classical spins order too low, which can hide that in the temperature.", "The remaining notes are on the crystal's structure and ground state.", "In our tests on five chlorides and bromides, the gap in r²SCAN with a U was up to 1.5 eV too narrow. We have tested no fluoride, whose gap may be several eV too narrow.", "r²SCAN+U can choose the wrong magnetic order, or give one to a crystal that really has none."], "caution": "The crystal's structure or ground state is in some doubt; see the notes after the results.", "structure": {"cell": {"a": 7.46, "c": 7.44}, "sites": [["Rb", "3a", 0, 0, 0], ["Cr", "3b", 0, 0, 0.5], ["F", "18f", 0.0591, 0.2165, 0.6371]], "relaxed_in": "r²SCAN+U (U = 1 eV on Cr)", "starting_structure": "a calculated one from the Materials Project"}, "values": {"curie_temperature_K": 0.72, "mean_field_temperature_K": 0.98, "curie_weiss_temperature_K": 0.98, "model_keeps_the_order": true, "magnon_bandwidth_meV": 0.87, "spin_wave_stiffness_meV_Å2": 2.1, "exchange_stiffness_pJ_per_m": 0.01, "mean_spins_with_what_they_induce_μB": {"Cr": 1.0}, "chief_couplings": [{"pair": "Cr–Cr", "distance_Å": 4.97, "neighbours": 6, "J_meV": 0.04}, {"pair": "Cr–Cr", "distance_Å": 6.57, "neighbours": 6, "J_meV": 0.01}, {"pair": "Cr–Cr", "distance_Å": 7.44, "neighbours": 2, "J_meV": -0.01}]}, "ground_state": {"method": "r²SCAN+U", "program": "dft", "energy_above_hull_meV_per_atom": 0, "magnetic_order": "ferromagnetic", "kind_of_order_is_decided_in_this_method": false}, "notes_on_the_results": {"notes": ["They are fitted to E = −Σ J e·e over pairs of unit vectors, so a positive J favours parallel spins. There are 5 couplings, out to 9.0 Å, which take in those of longer bonds. Of the couplings, 2 are too small to tell from none, and taken as none. The fit misses the energies by 0.00 meV per spin, where those energies span 0.22 meV per spin.", "All of one atom's couplings add up to: Cr +0.25 meV.", "In the model this order is stable against every small turn, so no spiral, canting or other order lies lower.", "The magnons are from linear spin-wave theory without anisotropy. Their stiffness is the geometric mean of three principal values that run from 1.6 to 2.5 meV Å².", "The remaining notes are on the crystal's structure and ground state.", "The magnetic order is undecided, since the lowest states are too close to rank with confidence."]}, "run_times": {"this_property": ["r²SCAN+U single point, 14 runs (spin-polarised): from 12 s (32 atoms, 49 k-points) to 33 s (32 atoms, 48 k-points) on 16 vCPUs (AMD EPYC), summing to 5.1 min.", "r²SCAN+U single point, 2 runs (16 atoms, 80 k-points, spin-polarised): 15 to 19 s each on 4 vCPUs (AMD EPYC).", "UppASD, classical Heisenberg Monte Carlo temperature scan with the model's ground state and spin waves (1 spin and 7 couplings per cell, supercells of some thousands of spins): 17 s on 16 vCPUs (Intel Xeon).", "Together these used 88 vCPU-minutes."]}}